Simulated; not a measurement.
{"formula": "Mn4ZnC2P", "space_group": "P-6m2", "property": "plasma frequency and Fermi velocity", "method": {"name": "r²SCAN", "program": "The DFT code and BoltzTraP2 26.3.1", "known_error": "In our tests on 28 metals, its plasma frequencies missed the measured ones by 13% in the median and were mostly too high, most of all in the magnets Fe and FeSn, at 1.7 and 2.6 times the measured."}, "notes": ["BoltzTraP2 interpolated the bands from 480 irreducible k-points. The sums over the Fermi surface are at 300 K, without spin–orbit coupling. The plasma frequency is Drude's, unscreened. All electrons are taken to have one mean free path λ, which isn't calculated. Correlations that make electrons heavier are left out.", "These are the figures of the magnetic order that is given, and can change much with that order.", "The remaining notes are on the crystal's structure and ground state.", "r²SCAN can give a metal moments that are too large, or that the real one lacks, and can choose the wrong order."], "structure": {"cell": {"a": 2.972, "c": 11.487}, "sites": [["Mn", "2g", 0, 0, 0.3604], ["Mn", "2h", "1/3", "2/3", 0.181], ["Zn", "1a", 0, 0, 0], ["C", "2i", "2/3", "1/3", 0.2581], ["P", "1d", "1/3", "2/3", 0.5]], "relaxed_in": "r²SCAN", "starting_structure": "a calculated one from the Open Quantum Materials Database"}, "values": {"plasma_frequency_eV": 2.42, "rms_fermi_velocity_1e5_m_per_s": 3.62, "resistivity_times_mean_free_path_1e-16_ohm_m2": 31.3, "lowest_plasma_frequency_eV": 1.82, "highest_plasma_frequency_eV": 2.67, "resistivity_times_mean_free_path_along_best_axis_1e-16_ohm_m2": 25.8, "resistivity_times_mean_free_path_along_worst_axis_1e-16_ohm_m2": 54.6, "spin_polarisation_of_current_percent": 29}, "ground_state": {"method": "r²SCAN", "program": "dft", "energy_above_hull_meV_per_atom": 123, "magnetic_order": "ferrimagnetic"}, "notes_on_the_results": {"notes": ["The plasma frequency is 2.67 eV in the ab plane and 1.82 along c, with a root mean square of 2.42.", "The resistivity times λ is 25.8 × 10⁻¹⁶ Ω m² in the ab plane and 54.6 along c, with a harmonic mean of 31.3.", "The mean plasma frequency is 1.95 eV for the majority spin and 1.44 eV for the minority spin, which add in squares. In these sums the two spins have 0.13 and 0.06 states per eV and atom, with root-mean-square velocities of 3.52 and 3.82 × 10⁵ m/s. With one relaxation time, the current's spin polarisation is 29%, in favour of the majority spin."]}, "run_times": {"this_property": ["r²SCAN single point with band energies, 5 runs (8 atoms, 1,445 k-points, spin-polarised): from 7 s (bands at 90 k-points) to 36 s (bands at 320 k-points) on 16 vCPUs, summing to 1.7 min.", "BoltzTraP2, band interpolation and Boltzmann transport, 3 runs (8 atoms, 7 bands): from 6 s (90 irreducible k-points) to 6 s (480 irreducible k-points) on 4 vCPUs (AMD EPYC), summing to 18 s.", "Together these used 28 vCPU-minutes."]}}